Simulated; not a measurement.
{"formula": "C6H6N2O", "space_group": "P2_1/c", "property": "electric field gradients and quadrupole couplings", "method": {"name": "r²SCAN+rVV10", "program": "dft", "known_error": "In our tests on 74 crystals, 83 quadrupole couplings of various elements lay typically 10% from the measured ones, and within 25% four times in five, though small ones can be far off."}, "notes": ["The gradients are for atoms at rest. Vzz is the tensor's principal value of largest size. A coupling is the size of eQVzz/h, for the isotope's tabulated quadrupole moment Q (Stone, IAEA, INDC(NDS)-0833, 2021). A site's number counts its element's sites in the structure's order.", "Our tests had no ²H, and no ¹⁴N in a molecule. Where water or a CH₃, NH₃ or NH₄ group turns, a measured coupling is an average, and can be far smaller.", "The remaining notes are on the crystal's structure and ground state.", "In a crystal of molecules, the gap in r²SCAN+rVV10 was typically 35 to 45% narrower than by G₀W₀ in our tests."], "structure": {"cell": {"a": 3.745, "b": 15.433, "c": 9.282, "beta": 97.02}, "sites": [["C", "4e", 0.0154, 0.008, 0.2802], ["C", "4e", 0.0376, 0.1608, 0.8077], ["C", "4e", 0.1541, 0.6419, 0.827], ["C", "4e", 0.1671, 0.0174, 0.8522], ["C", "4e", 0.1729, 0.5559, 0.8715], ["C", "4e", 0.3331, 0.7082, 0.9285], ["H", "4e", 0.0294, 0.0757, 0.3115], ["H", "4e", 0.0744, 0.2271, 0.8457], ["H", "4e", 0.295, 0.5307, 0.4266], ["H", "4e", 0.3102, 0.5416, 0.9781], ["H", "4e", 0.3906, 0.7061, 0.2637], ["H", "4e", 0.4606, 0.1698, 0.059], ["O", "4e", 0.4064, 0.6899, 0.059], ["N", "4e", 0.1981, 0.1001, 0.8955], ["N", "4e", 0.4086, 0.7149, 0.3728]], "relaxed_in": "r²SCAN+rVV10", "starting_structure": "a measured one from the Crystallography Open Database"}, "values": {"sites": {"C1": {"Vzz_1e21_V_per_m2": 3.01, "asymmetry": 0.04}, "C2": {"Vzz_1e21_V_per_m2": 3.4, "asymmetry": 0.61}, "C3": {"Vzz_1e21_V_per_m2": 2.37, "asymmetry": 0.51}, "C4": {"Vzz_1e21_V_per_m2": 3.31, "asymmetry": 0.6}, "C5": {"Vzz_1e21_V_per_m2": 4.04, "asymmetry": 0.05}, "C6": {"Vzz_1e21_V_per_m2": 3.58, "asymmetry": 0.28}, "H1": {"Vzz_1e21_V_per_m2": 2.81, "asymmetry": 0.06, "isotope": "2H", "quadrupole_coupling_size_MHz": 0.194, "highest_NQR_line_MHz": 0.149}, "H2": {"Vzz_1e21_V_per_m2": 2.71, "asymmetry": 0.1, "isotope": "2H", "quadrupole_coupling_size_MHz": 0.187, "highest_NQR_line_MHz": 0.145}, "H3": {"Vzz_1e21_V_per_m2": 2.77, "asymmetry": 0.08, "isotope": "2H", "quadrupole_coupling_size_MHz": 0.191, "highest_NQR_line_MHz": 0.147}, "H4": {"Vzz_1e21_V_per_m2": 2.88, "asymmetry": 0.01, "isotope": "2H", "quadrupole_coupling_size_MHz": 0.199, "highest_NQR_line_MHz": 0.15}, "H5": {"Vzz_1e21_V_per_m2": 3.25, "asymmetry": 0.18, "isotope": "2H", "quadrupole_coupling_size_MHz": 0.225, "highest_NQR_line_MHz": 0.178}, "H6": {"Vzz_1e21_V_per_m2": 2.97, "asymmetry": 0.18, "isotope": "2H", "quadrupole_coupling_size_MHz": 0.205, "highest_NQR_line_MHz": 0.163}, "O": {"Vzz_1e21_V_per_m2": -14.6, "asymmetry": 0.41, "isotope": "17O", "quadrupole_coupling_size_MHz": 9.02, "highest_NQR_line_MHz": 2.62}, "N1": {"Vzz_1e21_V_per_m2": -9.15, "asymmetry": 0.28, "Vzz_axis": "at 59° to its shortest bond (to C)", "isotope": "14N", "quadrupole_coupling_size_MHz": 4.52, "highest_NQR_line_MHz": 3.71}, "N2": {"Vzz_1e21_V_per_m2": -6.11, "asymmetry": 0.32, "Vzz_axis": "at 87° to the line to its nearest atom, an H", "isotope": "14N", "quadrupole_coupling_size_MHz": 3.02, "highest_NQR_line_MHz": 2.51}}}, "ground_state": {"method": "r²SCAN+rVV10", "program": "dft", "energy_above_hull_meV_per_atom": 178, "magnetic_order": "none"}, "notes_on_the_results": {"notes": ["By Löwdin's projections, N1's p orbital along the axis of Vzz holds 1.60 electrons, and the two across it 1.15 each on average; N2's p orbital along the axis of Vzz holds 1.63 electrons, and the two across it 1.30 each on average. These counts move charge from anions to cations, so they compare only between sites with like neighbours, and to about 0.03 electron. In our tests such counts followed large changes of a gradient, but not always those of about 10%."]}, "run_times": {"this_property": ["r²SCAN+rVV10 single point with electric field gradients (60 atoms, 72 k-points): 9 s on 16 vCPUs (AMD EPYC).", "r²SCAN+rVV10 single point (60 atoms, 72 k-points): 30 s on 16 vCPUs (Intel Xeon).", "Together these used 10 vCPU-minutes."]}}